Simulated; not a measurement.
{"title": "Selective deposition: RuO₄ [ruthenium tetroxide] on a layer of the inhibitor benzotriazole on amorphous Si₃N₄ with 4.3 NH₂ and 4.3 NH per nm²", "layer": {"each_molecule_binds_by": "benzotriazole + NH₂* → C₆H₄N₃* + NH₃", "molecules_in_the_full_cell": 4, "molecules_per_nm2": 3.4, "note": "The layer is taken as given here, whether or not it would form and last at a process's temperature."}, "notation": "A star marks what is bound to the surface, and an inhibitor's group is written as its formula in square brackets.", "series": [{"series": "Selective deposition: RuO₄ [ruthenium tetroxide] on a layer of benzotriazole on each surface", "what_changes": "the surface"}, {"series": "Selective deposition: each precursor on a layer of benzotriazole on amorphous Si₃N₄ with 4.3 NH₂ and 4.3 NH per nm²", "what_changes": "the precursor"}, {"series": "Selective deposition: RuO₄ [ruthenium tetroxide] on a layer of each inhibitor on amorphous Si₃N₄ with 4.3 NH₂ and 4.3 NH per nm²", "what_changes": "the inhibitor"}], "method": {"slab": "The slab was cut from a glass that learned NEP potentials quenched from the melt, and that r²SCAN+rVV10 relaxed to zero stress. Its lower part is held, and the cut bonds there are capped with H. The learned PET-MAD-S 1.6 annealed both the glass and the slab's top, and r²SCAN+rVV10 then chose among several forms. Learned potentials proposed the layer's packing. For this record DFT relaxed all but the 39 held atoms of the slab's 145 (Si₃₁C₂₄H₃₆N₅₄), in a periodic cell of 10.73 by 10.87 Å at 87° (1.16 nm²) that is 27.5 Å high. Those atoms and that height are the full layer's.", "dft": "Plane-wave PAW DFT, with a cutoff of 540 eV (around which the plane waves fade out), the Γ point alone, Gaussian smearing of 0.01 eV and a dipole correction. Each gas is one molecule in a box, at the same cutoff. Structures were converged on r²SCAN+rVV10's own forces, to 0.05 eV/Å, or at worst 0.1, unless a doubt says otherwise, by our optimiser, in which a learned potential only chooses the next point. Each energy is then a single point with a search for lower electronic states, magnetic ones included. The values in HSE06-D3(BJ), optB88-vdW and rev-vdW-DF2 are such single points on r²SCAN+rVV10's structures, and not those methods' own minima or saddles.", "search": "The structures were proposed by the potential PET-MAD (PET-MAD-S 1.6, learned from r²SCAN without spin), with D3(BJ) added. For binding, the whole precursor was dropped on the layer from up to 32 starts, and the lowest were briefly annealed with the layer. A reaction's own start counts as bound too, unless the potential's way in to it has a hump that would hinder it. A lower start behind such a hump is noted, or listed as a reaction if it binds by over 1.8 eV. Each search's energies count from the lowest, in DFT, of a few forms of the layer alone, among them any lower one that it had itself made. These reactions were searched, unless a note says otherwise: the sort that is fastest on the clean face and up to two others, at the roomiest places that the layer leaves, and the likeliest of a few sorts of attack on the inhibitor. For each, the precursor was lowered into the layer from up to 32 starts, held with its bonds half made, and annealed. The lowest structures were climbed to saddles, or scanned along those bonds. Where the top was low, the precursor was also drawn back out by stages, to look for a higher point on its way in. DFT then converged the best path's top and its products, but didn't follow the path between them. A saddle has a negative curvature in DFT along the reacting bonds, and may have soft unstable motions besides. Where none was reached, the top is a structure that springs held, without the springs' energy, which can lie above or below the true saddle. Where the way in has a top too, the values are for the one whose free energy at 500 K is estimated to be higher, and each rate takes whichever is higher by its own method and temperature. A second learned potential also annealed some of the best structures, and its structure is used where DFT found that clearly lower. A lower pose or path, or another reaction altogether, may exist.", "states": "All of these are r²SCAN+rVV10's, unless a key names another method. An atom's number is its place in the cell, and a bonded neighbour is any atom within about 1.3 times the sum of the covalent radii, which at a saddle can be a mere contact. Energies count from the surface before the step, with any arriving gas far away. A slab's gap and edges are those of the whole thin slab at its k-points, surface states and underside included, so they aren't the material's own. The dipole is the whole cell's, and is positive where its positive end is on top. The room above a site is the mean distance to the inhibitors' nearest heavy atom from points 1.5, 3 and 4.5 Å above it, each counted up to 6 Å. Positions are those of the precursor and the atoms that hold it, with the vacuum along +z.", "rates": "Rates are by transition-state theory, from each named method's energies on r²SCAN+rVV10's structures, with a value for each temperature. The spread is the range of the methods' logarithms. rev-vdW-DF2 and optB88-vdW are close kin, so their agreement shows little. Gases are ideal, with their translation, rigid rotation, symmetry number and spin. Calculated vibrations are r²SCAN+rVV10's harmonic ones, of the whole molecule and of the surface's light atoms that it engages. A small imaginary one counts as real, and any under 50 cm⁻¹ is raised to that. Estimated vibrations come from a rule of ours, which turns a gas's rigid motions into soft vibrations and is fitted to calculated ones, so their prefactors are only typical ones. On 919 calculated states, most of them outside that fit, it misses the free energy's thermal part by 12% on average (about 13-fold in a rate at 280 °C), and by far more with bulky ligands, so it's shifted to match a like calculated state where there is one. Every site is taken to cover 0.2 nm², to match the calculated one, to ignore its neighbours and to trap each molecule that strikes it while it's empty. Desorption follows from that by detailed balance. “At once” marks a constant over kT/h, about 10¹³ s⁻¹, where this theory fails and no spread is given. A reaction's rate is how fast an unreacted site is converted for good, if that were its only reaction. A product can fall back until its by-product leaves, or until a further step uses it up, which is assumed to take a second. Only the time that a site spends unreacted is counted, so a rate can exceed that step's. The rate includes the wait for a molecule, so it can't exceed the collisions, and methods that all reach that limit may still differ on the barrier. Tunnelling, other conformers and a weakly bound molecule's free gliding are left out, so the spread isn't the whole error. These are single steps on an ideal face, and not rates of growth."}, "known_errors": ["This method's transition states missed our check against measurements: r²SCAN+rVV10 put 18 of 19, mostly of small molecules on silicon and metals, lower against the gas than experiments do, and was off by 0.38 eV on average (76% of their mean size, or 3.7 decades in a rate at 250 °C), and rev-vdW-DF2 by 0.30 eV (59%). A second check judged r²SCAN+rVV10's mean errors by pass marks that we fixed beforehand. Its measurements are mostly of small molecules, and its desorptions mostly of weakly bound ones, near 200 K. The 55 free-energy barriers to desorption from metals were 22% off, mostly too high, which passes, but is no better than guessing one value for all (rev-vdW-DF2 was 30% off, mostly too low, and misses). Without Au and Ag r²SCAN+rVV10's error is 32%, which would miss. The 31 on bare oxides and graphite were 18% off, which passes (rev-vdW-DF2 was 29% off, and misses). The 20 prefactors of desorption were 1.5 decades off, mostly too high, which only just passes, but is no better than guessing one value for all. The 16 free-energy barriers to a first reaction on metals were 26% off, mostly too low, which misses (rev-vdW-DF2 was 26% off, mostly too low, and misses). The 14 free-energy barriers to a layer's decomposition on metals were 51% off, mostly too high, which misses, and is no better than guessing one value for all (rev-vdW-DF2 was 50% off, and misses). The worst was four times too high, in a perfect layer that left its fragments no free site, and 3 more layers gave no value. The 10 chances that a precursor reacts at a collision were 4.2 decades off, too high in 8, which misses, and is no better than guessing one value for all (rev-vdW-DF2 was 4.0 decades off, too high in 8, and misses). About half of those references are our estimates from the dose that saturates a face, whereas the calculation is for its best site. The 12 chances that H₂ or CH₄ reacts at a collision with a metal were 1.6 decades off, too high in 12, which passes (rev-vdW-DF2 was 1.0 decades off, too high in 10, and passes). The 43 full layers' densities were 27% off, which misses. On metals the outcome was right for 42 of 43 molecules that react on heating, and 18 of 27 that leave whole, which misses. Another 5 of its slowest cases hadn't ended. No rate was checked for a precursor of Mo, Ru or Hf, on a native oxide, or for any precursor on a layer.", "The layer is one packing in a small periodic cell, on an ideal slab, and a missing molecule repeats in every cell. A real layer has a range of gaps, and boundaries and dirt, and can spread aside to make room. A co-reactant can also change it, as by hydrolysing a silane's remaining ligands. So these numbers don't say whether a real film grows. No barrier in a layer has been checked against a measurement.", "Forty cases on layers were searched again, from another seed and with twice the effort. In r²SCAN+rVV10, 76 bound states moved by 0.06 eV on average (5% of the binding), and three were lower by 0.2 to 0.9 eV. 126 reactions' tops moved by 0.15 eV (13% of their mean distance from the gas's level): 12 were lower by 0.2 to 1.3 eV, and 14 higher by 0.2 to 1.0. So the fastest rate at 250 °C moved over a hundredfold on 17 of 75 faces. Both searches share their potentials and their rules for sites, and can miss the same path.", "Outside the rates, energies are electronic ones, extrapolated to no smearing, with no zero-point, thermal or entropy terms and no spin–orbit coupling. They hold for this slab and coverage, and the slab's size wasn't varied for this case.", "These are calculated steps on ideal slabs, and no forecast of whether or where a film grows, even where the methods agree. A rule that we built on such steps called 22 of 50 published cases of selective deposition rightly (44%), where always saying “no selectivity” gets 25.", "The Si₃N₄ slab isn't in its lowest form. The values here count from the slab as it was prepared, unless they say otherwise."], "doubts": ["This is one patch of 1.2 nm² of one glass, whose sites differ from each other and from other patches'. Its top has tetrahedra that share an edge, which may be unusually reactive."], "on_the_full_layer": {"the_layer_alone": {"room_above_the_roomiest_site_Å": 3.1, "gap_eV": {"r²SCAN+rVV10": 2.66, "HSE06-D3(BJ)": 3.65}, "band_edges_from_the_vacuum_eV": {"r²SCAN+rVV10": {"highest_filled": -4.93, "lowest_empty": -2.27}, "HSE06-D3(BJ)": {"highest_filled": -5.56, "lowest_empty": -1.91}}, "dipole_e_Å": 0.21}, "binding": {"value": {"quantity": "adsorption energy of the whole precursor, which is negative where it binds", "eV": {"r²SCAN+rVV10": -0.73, "HSE06-D3(BJ)": -0.64, "optB88-vdW": -0.78, "rev-vdW-DF2": -0.52}, "agreement": "The slab's 4 methods with dispersion agree on the sign, and span 0.26 eV, or 36% of r²SCAN+rVV10's value."}, "held_by": "no bond or hydrogen bond, going by distances", "shortest_distances_Å": {"its O to the face's Si": 2.83}, "height_of_its_Ru_above_the_undisturbed_layer's_highest_heavy_atom_Å": -2.7, "bader_charge_of_the_bound_molecule_e": -0.21}, "reactions": [{"sort": "a reaction in which the face's Si–N bond parts", "equation": "RuO₄ → RuO₄*, with new covalent bonds"}, {"sort": "an attack at a C–H bond of the inhibitor's, whose carbon is bonded to C", "equation": "[C₆H₃N₃]H* + RuO₄ → [C₆H₃N₃]ORuO₂(OH)*"}], "not_searched": ["The clean face's reaction N–H* + RuO₄ → N–RuO₃(OH)* wasn't searched here."], "rates": {"celsius": [150, 250, 350], "gas_pressure_Pa": 10, "log10_collisions_with_a_site_per_second": [4.3, 4.3, 4.2], "the_whole_molecule": {"vibrations": "estimated", "entropy_of_adsorption_J_per_mol_K_at_250_C_and_1_bar": -141, "desorption": {"log10_prefactor_per_second_at_250_C": 15.4, "arrhenius_activation_energy_eV_at_250_C": {"r²SCAN+rVV10": 0.62, "rev-vdW-DF2": 0.4, "optB88-vdW": 0.67, "HSE06-D3(BJ)": 0.53}, "log10_rate_constant_per_second": {"r²SCAN+rVV10": [8.0, 9.4, 10.4], "rev-vdW-DF2": [10.6, 11.5, 12.1], "optB88-vdW": [7.4, 8.9, 10.0], "HSE06-D3(BJ)": [9.1, 10.3, 11.1], "spread": [3.2, 2.6, 2.1]}}, "log10_share_of_sites_taken_if_it_did_not_react": {"r²SCAN+rVV10": [-3.7, -5.2, -6.2], "rev-vdW-DF2": [-6.3, -7.3, -7.9], "optB88-vdW": [-3.1, -4.7, -5.7], "HSE06-D3(BJ)": [-4.8, -6.0, -6.9], "spread": [3.2, 2.6, 2.2]}}, "reactions": [{"equation": "RuO₄ → RuO₄*, with new covalent bonds"}, {"equation": "[C₆H₃N₃]H* + RuO₄ → [C₆H₃N₃]ORuO₂(OH)*, where the inhibitor's group is in square brackets", "vibrations": "calculated and estimated", "over_its_transition_state_from_the_bound_molecule": {"log10_prefactor_per_second_at_250_C": 11.8, "arrhenius_activation_energy_eV_at_250_C": {"r²SCAN+rVV10": 0.95, "rev-vdW-DF2": 0.85, "optB88-vdW": 0.91, "HSE06-D3(BJ)": 0.78}, "log10_rate_constant_per_second": {"r²SCAN+rVV10": [0.5, 2.7, 4.1], "rev-vdW-DF2": [1.6, 3.6, 4.9], "optB88-vdW": [1.0, 3.0, 4.4], "HSE06-D3(BJ)": [2.5, 4.2, 5.5], "spread": [2.0, 1.5, 1.4]}}, "log10_reverse_rate_constant_per_second": {"r²SCAN+rVV10": [-9.2, -5.0, -2.0], "rev-vdW-DF2": [-5.8, -2.2, 0.3], "optB88-vdW": [-5.7, -2.1, 0.3], "HSE06-D3(BJ)": [-16.6, -10.9, -7.0], "spread": [10.9, 8.8, 7.3]}, "log10_chance_that_a_colliding_molecule_reacts_before_it_leaves": {"r²SCAN+rVV10": [-7.5, -6.8, -6.2], "rev-vdW-DF2": [-8.9, -8.0, -7.7], "optB88-vdW": [-6.4, -5.9, -6.0], "HSE06-D3(BJ)": [-6.6, -6.0, -5.6], "spread": [2.5, 2.1, 2.1]}, "log10_rate_per_site_per_second_if_it_were_the_only_reaction": {"r²SCAN+rVV10": [-3.2, -2.5, -2.0], "rev-vdW-DF2": [-4.6, -3.7, -3.5], "optB88-vdW": [-2.1, -1.7, -1.8], "HSE06-D3(BJ)": [-2.3, -1.8, -1.4], "spread": [2.5, 2.0, 2.1]}}]}}, "on_the_layer_with_one_molecule_missing": {"doubts": ["Some of these results are doubtful; see the notes after them."], "the_layer_alone": {"room_above_the_roomiest_site_Å": 3.6, "gap_eV": {"r²SCAN+rVV10": 2.49, "HSE06-D3(BJ)": 3.46}, "band_edges_from_the_vacuum_eV": {"r²SCAN+rVV10": {"highest_filled": -4.85, "lowest_empty": -2.36}, "HSE06-D3(BJ)": {"highest_filled": -5.48, "lowest_empty": -2.02}}, "dipole_e_Å": 0.28}, "binding": {"value": {"quantity": "adsorption energy of the whole precursor, which is negative where it binds", "eV": {"r²SCAN+rVV10": -0.7, "HSE06-D3(BJ)": -0.68, "optB88-vdW": -0.81, "rev-vdW-DF2": -0.57}, "agreement": "The slab's 4 methods with dispersion agree on the sign, and span 0.24 eV, or 34% of r²SCAN+rVV10's value."}, "held_by": "no bond or hydrogen bond, going by distances", "shortest_distances_Å": {"its O to the face's H": 2.33}, "height_of_its_Ru_above_the_undisturbed_layer's_highest_heavy_atom_Å": -2.6, "bader_charge_of_the_bound_molecule_e": -0.19}, "reactions": [{"sort": "a reaction in which the face's Si–N bond parts", "equation": "RuO₄ → RuO₄*, with new covalent bonds"}, {"sort": "an attack at a C–H bond of the inhibitor's, whose carbon is bonded to C", "equation": "[C₆H₃N₃]H* + RuO₄ → [C₆H₃N₃]ORuO₂(OH)*"}], "not_searched": ["The clean face's reaction N–H* + RuO₄ → N–RuO₃(OH)* wasn't searched here."], "rates": {"celsius": [150, 250, 350], "gas_pressure_Pa": 10, "log10_collisions_with_a_site_per_second": [4.3, 4.3, 4.2], "the_whole_molecule": {"vibrations": "estimated", "entropy_of_adsorption_J_per_mol_K_at_250_C_and_1_bar": -141, "desorption": {"log10_prefactor_per_second_at_250_C": 15.4, "arrhenius_activation_energy_eV_at_250_C": {"r²SCAN+rVV10": 0.58, "rev-vdW-DF2": 0.45, "optB88-vdW": 0.7, "HSE06-D3(BJ)": 0.57}, "log10_rate_constant_per_second": {"r²SCAN+rVV10": [8.4, 9.8, 10.7], "rev-vdW-DF2": [10.0, 11.0, 11.7], "optB88-vdW": [7.1, 8.7, 9.7], "HSE06-D3(BJ)": [8.6, 10.0, 10.8], "spread": [2.9, 2.3, 2.0]}}, "log10_share_of_sites_taken_if_it_did_not_react": {"r²SCAN+rVV10": [-4.1, -5.5, -6.5], "rev-vdW-DF2": [-5.7, -6.8, -7.5], "optB88-vdW": [-2.8, -4.4, -5.5], "HSE06-D3(BJ)": [-4.3, -5.7, -6.6], "spread": [2.9, 2.4, 2.0]}}, "reactions": [{"equation": "RuO₄ → RuO₄*, with new covalent bonds"}, {"equation": "[C₆H₃N₃]H* + RuO₄ → [C₆H₃N₃]ORuO₂(OH)*, where the inhibitor's group is in square brackets", "vibrations": "calculated and estimated", "over_its_transition_state_from_the_bound_molecule": {"log10_prefactor_per_second_at_250_C": 11.9, "arrhenius_activation_energy_eV_at_250_C": {"r²SCAN+rVV10": 1.01, "rev-vdW-DF2": 0.92, "optB88-vdW": 1.07, "HSE06-D3(BJ)": 0.94}, "log10_rate_constant_per_second": {"r²SCAN+rVV10": [-0.1, 2.2, 3.8], "rev-vdW-DF2": [1.0, 3.1, 4.5], "optB88-vdW": [-0.8, 1.6, 3.3], "HSE06-D3(BJ)": [0.8, 2.9, 4.3], "spread": [1.8, 1.5, 1.2]}}, "log10_reverse_rate_constant_per_second": {"r²SCAN+rVV10": [-9.9, -5.5, -2.5], "rev-vdW-DF2": [-6.7, -2.9, -0.3], "optB88-vdW": [-6.6, -2.8, -0.2], "HSE06-D3(BJ)": [-18.2, -12.2, -8.1], "spread": [11.6, 9.4, 7.9]}, "log10_chance_that_a_colliding_molecule_reacts_before_it_leaves": {"r²SCAN+rVV10": [-8.5, -7.6, -6.9], "rev-vdW-DF2": [-9.0, -8.0, -7.4], "optB88-vdW": [-7.9, -7.1, -6.7], "HSE06-D3(BJ)": [-7.9, -7.1, -6.5], "spread": [1.1, 0.9, 0.9]}, "log10_rate_per_site_per_second_if_it_were_the_only_reaction": {"r²SCAN+rVV10": [-4.2, -3.3, -2.7], "rev-vdW-DF2": [-4.7, -3.7, -3.2], "optB88-vdW": [-3.6, -2.8, -2.5], "HSE06-D3(BJ)": [-3.6, -2.8, -2.2], "spread": [1.1, 0.9, 1.0]}}]}, "notes_on_the_results": {"doubts": ["D3's coefficients for Ru switch near these structures, by a step of about 0.13 eV for each such atom, so HSE06-D3(BJ)'s values are less sure."]}}, "run_times": ["annealing of the layer with the learned potential PET-MAD and D3(BJ), 2 runs (135 to 145 atoms): 420 to 458 s each on 16 vCPUs (AMD EPYC).", "search for the precursor's poses on the layer with the learned potential PET-MAD and D3(BJ), 2 runs (140 to 150 atoms): 784 to 868 s each on 16 vCPUs (AMD EPYC, Intel Xeon).", "search for the precursor's reaction in the layer with the learned potential PET-MAD and D3(BJ), 4 runs (140 to 150 atoms): 1,623 to 2,406 s each on 16 vCPUs (AMD EPYC, Intel Xeon).", "r²SCAN+rVV10 relaxation of a molecule in the DFT code, with the learned potential PET-MAD choosing the steps (5 atoms): 27 s on 8 vCPUs (AMD EPYC).", "r²SCAN+rVV10 single point of a molecule in the DFT code, with a search for lower electronic states (5 atoms): 35 s on 8 vCPUs (AMD EPYC).", "r²SCAN+rVV10 relaxation, with the learned potential PET-MAD choosing the steps, 13 runs (135 to 150 atoms): 17 to 1,172 s each on 16 vCPUs (AMD EPYC, Intel Xeon).", "anneals by molecular dynamics, and relaxations with a learned potential, and not DFT, 6 runs (140 to 150 atoms): 62 to 170 s each on one shared H100.", "r²SCAN+rVV10 single point, with a search for lower electronic states, 10 runs (135 to 150 atoms): 58 to 372 s each on 16 vCPUs (AMD EPYC, Intel Xeon).", "r²SCAN+rVV10 held relaxation, with the learned potential PET-MAD choosing the steps, 2 runs (140 to 150 atoms): 81 to 92 s each on 16 vCPUs (AMD EPYC).", "r²SCAN+rVV10 search for a saddle in the DFT code, with the learned potential PET-MAD choosing the steps, 3 runs (140 to 150 atoms): 118 to 370 s each on 16 vCPUs (AMD EPYC, Intel Xeon).", "rev-vdW-DF2 single point, with a search for lower electronic states, 2 runs (135 to 145 atoms): 33 to 43 s each on 16 vCPUs (AMD EPYC).", "optB88-vdW single point, with a search for lower electronic states, 2 runs (135 to 145 atoms): 31 to 43 s each on 16 vCPUs (AMD EPYC, Intel Xeon).", "HSE06-D3(BJ) single point, with a search for lower electronic states, 2 runs (135 to 145 atoms): 205 to 736 s each on 16 vCPUs (Intel Xeon).", "rev-vdW-DF2 single point of a molecule in the DFT code, with a search for lower electronic states (5 atoms): 14 s on 8 vCPUs (AMD EPYC).", "optB88-vdW single point of a molecule in the DFT code, with a search for lower electronic states (5 atoms): 13 s on 8 vCPUs (AMD EPYC).", "HSE06-D3(BJ) single point of a molecule in the DFT code, with a search for lower electronic states (5 atoms): 16 s on 8 vCPUs (AMD EPYC).", "rev-vdW-DF2 single points on 4 structures in the DFT code, with a search for lower electronic states, 2 runs (140 to 150 atoms): 182 to 879 s each on 16 vCPUs (AMD EPYC, Intel Xeon).", "optB88-vdW single points on 4 structures in the DFT code, with a search for lower electronic states, 2 runs (140 to 150 atoms): 169 to 684 s each on 16 vCPUs (AMD EPYC, Intel Xeon).", "HSE06-D3(BJ) single points on 4 structures in the DFT code, with a search for lower electronic states, 2 runs (140 to 150 atoms): 1,378 to 1,672 s each on 16 vCPUs (AMD EPYC).", "r²SCAN+rVV10 force constants by finite differences in the DFT code, 4 runs (135 to 150 atoms): 245 to 1,273 s each on 16 vCPUs (AMD EPYC, Intel Xeon).", "r²SCAN+rVV10 force constants by finite differences in the DFT code (5 atoms): 96 s on 8 vCPUs (AMD EPYC)."]}